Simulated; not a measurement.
{"fragment": "SiCl3CH2CHCH2", "formula": "SiC3H5Cl3", "face": "δ-Ni₂Si(100)", "about": "Part of a network of reactions for the thermal atomic layer deposition of Ni2Si on itself. The slab was cut from the crystal at rev-vdW-DF2's lattice (a = 5.016, b = 3.715, c = 7.040 Å), and is 6.9 Å thick, with its lowest 44% of atoms held and Ni outermost. In rev-vdW-DF2 it had the lowest surface energy, by only 1 to 3%, of 57 endings of 9 low-index faces that aren't polar, each in its smallest cell, at chemical potentials midway between those of the film's equilibria with its two neighbouring solids. In rev-vdW-DF2's tests of this slab with Cl, CO and an adatom, a finer k-mesh than the energies' moved an energy of adsorption by up to 0.007 eV (0.5%), a wider cell (where the site was the same) by 0.009 eV (0.7%), and more held layers by 0.07 eV (5.0%), where the percentages are of those energies' mean size. The film is taken to be this form of the crystal, though it may grow in another, or be amorphous.", "method": "Plane-wave PAW DFT. rev-vdW-DF2 made the structures and vibrations, from starts that learned potentials proposed, and r²SCAN+rVV10, optB88-vdW and RPBE are single points on those structures. optB88-vdW is close kin to rev-vdW-DF2, so their agreement shows little, and RPBE has no dispersion, so it binds large fragments too weakly. A star marks what is adsorbed. Each fragment is alone in its cell on a clean face, where a film that grows is crowded and rough. Energies are electronic, with no zero-point energy unless they say so. The slab is Ni48Si24, with its lowest 32 atoms held, in a cell of 1.05 nm² by 25 Å, with a dipole correction. Its k-mesh is 2×2 shifted for structures and 3×3 for energies, which are extrapolated from a Gaussian smearing of 0.2 eV. Each energy had a search for lower electronic states. rev-vdW-DF2's also tested for a magnet, and the other methods have spin only where it found one. Free molecules and solids were relaxed in rev-vdW-DF2 too, in cells and meshes of their own, and each method has one cutoff for them and the slab. Atoms count as bonded within 1.22 times the sum of their covalent radii plus 0.1 Å, and hollows of different stacking aren't told apart. Wavenumbers are with the slab held still, so by the reduced mass the stretch of a bond to one of its atoms is too low, by up to about half where that atom is much the lighter.", "search": "The learned potential PET-MAD relaxed 112 starts, which were made by bringing the free molecule down onto the face, so a form that lies behind a barrier isn't among them. It then tried 96 changes to the lowest. Another learned potential relaxed 144 more starts. DFT relaxed 5 of the proposed structures.", "known_errors": ["Against 9 binding energies of H, O and small molecules on Ru, Rh and Ir, derived from measurements, the mean absolute error was 0.33 eV (29% of the mean size) in rev-vdW-DF2, 0.49 (43%) in r²SCAN+rVV10, 0.33 (29%) in optB88-vdW and 0.29 (25%) in RPBE. In rev-vdW-DF2, all of them were too strong. RPBE's error is mostly that of NH₃ and two alkanes, which it binds too weakly or not at all. In rev-vdW-DF2, 7 differences between them of over 0.2 eV (0.61 on average) were 25% off, and 100% had the right sign. So rev-vdW-DF2 missed our pass mark (0.2 eV and 25%, with differences under 50% off and 85% right in sign). Trends between faces are barely tested. No measured case had a halogen, a precursor or a large ligand, or was on Mo or a compound.", "A random 75 early fragments were searched again, about three times as hard and from another seed. In rev-vdW-DF2 that found a state over 0.1 eV lower (3% of a mean formation energy) in 6 of them, by at most 0.8 eV. The larger ones among them had had about 50 to 65 starts on PET-MAD, where later ones have 112."], "adsorption_energy_eV": {"reaction": "SiCl3CH2CHCH2(g) → SiCl3CH2CHCH2*", "rev-vdW-DF2": -1.75, "r²SCAN+rVV10": -2.02, "optB88-vdW": -1.76, "RPBE": -0.4, "range": "1.62 eV, 109% of their mean size (0.27 eV without RPBE)", "signs": "agree"}, "formation_energy_eV": {"reaction": "3 CH4(g) + SiH4(g) + 3 HCl(g) → SiCl3CH2CHCH2* + 7 H2(g)", "rev-vdW-DF2": -1.32, "r²SCAN+rVV10": -1.36, "optB88-vdW": -1.45, "RPBE": 0.73, "range": "2.18 eV, 179% of their mean size (0.13 eV without RPBE)", "signs": "differ, but only by RPBE's"}, "desorption": {"about": "Whole, by detailed balance with an ideal gas, assuming that every collision sticks with no barrier, on 15 sites a nm². It may react sooner. The adsorbate's atoms vibrate harmonically on a rigid slab, with imaginary modes and those under 50 cm⁻¹ raised to that, which understates the entropy of what is loosely bound.", "°C": [200, 300, 400], "rev-vdW-DF2_zero_point_change_on_adsorbing_eV": 0.03, "free_energy_of_adsorption_at_10_Pa_eV": {"rev-vdW-DF2": [-0.26, 0.04, 0.33], "r²SCAN+rVV10": [-0.53, -0.23, 0.06], "optB88-vdW": [-0.28, 0.02, 0.32]}, "log10_rate_constant_per_s": {"rev-vdW-DF2": [1.0, 4.1, 6.2], "r²SCAN+rVV10": [-1.9, 1.7, 4.2], "optB88-vdW": [0.9, 4.0, 6.1], "range": [2.9, 2.4, 2.0]}, "unbound_at_this_structure_or_too_weakly_bound_for_a_rate_in": ["RPBE"]}, "in_rev-vdW-DF2": {"bonded": "C to 1 Ni (×2); Cl to 1 Ni", "bonds_to_the_slab_Å": {"C1–Ni(s)": [2.05], "C4–Ni(s)": [2.11], "Cl10–Ni(s)": [2.3]}, "own_bonds_Å": {"C1–C4": 1.4, "C4–C6": 1.52, "C6–Si9": 1.86, "Si9–Cl10": 2.1, "Si9–Cl11": 2.05, "Si9–Cl12": 2.05}, "bader_charge_e": -0.12, "bader_charges_e": {"C1": -0.12, "C4": -0.1, "C6": -0.72, "Si9": 2.78, "Cl10": -0.71, "Cl11": -0.73, "Cl12": -0.73}, "work_function_eV": {"clean": 4.95, "with_it": 4.5}, "d_band_centre_of_the_bonded_atoms_when_clean_eV": -1.34, "largest_move_of_a_slab_atom_Å": 0.14, "wavenumbers_cm-1": "20 35 49 60 86 101 136 161 177 203 228 234 307 388 405 492 527 572 656 684 750 884 886 910 1051 1140 1212 1247 1354 1379 1483 2899 2930 3032 3036 3116", "poses_and_their_eV_above_it_on_the_structures_mesh": [["C to 1 Ni (×2); Cl to 1 Ni", 0.0], ["C to 1 Ni (×2); Cl to 1 Ni (×2)", 0.04], ["C to 1 Ni (×2); Cl to 1 Ni", 0.04], ["C to 1 Ni (×2); Cl to 1 Ni", 0.05], ["C to 1 Ni (×2); Cl to 1 Ni (×2)", 0.27]], "structure_Å": "C1 0.00 0.00 2.13; H2 -0.28 1.04 2.32; H3 1.03 -0.26 2.39; C4 -0.99 -0.98 2.03; H5 -2.03 -0.63 2.08; C6 -0.85 -2.45 2.36; H7 -1.00 -3.12 1.50; H8 -1.65 -2.73 3.07; Si9 0.66 -3.11 3.23; Cl10 2.50 -2.62 2.34; Cl11 0.56 -5.15 3.24; Cl12 0.82 -2.41 5.15; Ni(s) -0.36 -0.30 0.14; Ni(s) 2.31 -2.80 0.05"}, "run_times": ["a search for a fragment's poses with the learned potential PET-MAD (84 atoms): 632 s on 16 vCPUs (AMD EPYC).", "relaxations with a learned potential, and not DFT (84 atoms): 14 s on one shared H100.", "rev-vdW-DF2 relaxation of a slab, 6 runs (72 to 84 atoms): 23 to 405 s each on 16 vCPUs (AMD EPYC).", "rev-vdW-DF2 single point on a slab, with a search for lower electronic states, 4 runs (72 to 84 atoms): 17 to 448 s each on 16 vCPUs (AMD EPYC).", "r²SCAN+rVV10 single point on a slab, with a search for lower electronic states, 2 runs (72 to 84 atoms): 100 to 153 s each on 16 vCPUs (AMD EPYC).", "optB88-vdW single point on a slab, with a search for lower electronic states, 2 runs (72 to 84 atoms): 37 to 50 s each on 16 vCPUs (AMD EPYC).", "RPBE single point on a slab, with a search for lower electronic states, 2 runs (72 to 84 atoms): 30 to 57 s each on 16 vCPUs (AMD EPYC).", "rev-vdW-DF2 force constants of an adsorbate by finite differences in the DFT code, 2 runs (84 atoms): 678 to 852 s each on 16 vCPUs (AMD EPYC)."]}